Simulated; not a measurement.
{"formula": "Pd8Sn2As", "space_group": "P4/mmm", "property": "orbital make-up of the electronic states", "method": {"name": "r²SCAN, with Löwdin's projections of the states", "program": "our DFT code", "known_error": "In our tests on 61 crystals, our DFT code and VASP agreed within 0.05 eV on a centre and 1 point on a share nine times in ten, but another choice of orbitals often changes a share by 10 to 60% of itself, and typically moves a centre by 0.1 eV, or by 0.3 for an early metal's d and 0.7 for a metal's p."}, "notes": ["Our DFT code projects the states on free atoms' orbitals, made orthogonal by Löwdin's method, and our own script averages over energy, so counts and shares are approximate.", "A shell's centre is the mean energy of the middle 80% of its filled states, over all its element's atoms, and its marks are the means around their 10% and 90% points. Its count includes its share of the bonds, so a formally empty shell has one too.", "Energies are from the Fermi level, and states are counted down to −12 eV, or −17 for Sn 5s, Sn 5p, As 4s and As 4p. A shell may have gaps between its marks, so its centre is a mean and needn't be a level. Weight in a distant band can pull a mark far out, and the centre too.", "Densities of states are of both spins, and are converged to about 5%, except beside narrow peaks and in dips. Those at the Fermi level are averaged over about 0.1 eV, so beside a steep edge they take in its tail.", "The rest of the states lies in shells that aren't named, such as most elements' outer s, or in no orbital, as between the atoms. Most metals' empty p shells aren't projected on, so their neighbours' counts and shares take in part of that weight.", "These states are calculated without spin–orbit coupling, which would split Sn 5p."], "structure": {"cell": {"a": 4.021, "c": 10.98}, "sites": [["Pd", "2e", 0, 0.5, 0.5], ["Pd", "2g", 0, 0, 0.3192], ["Pd", "4i", 0, 0.5, 0.1364], ["Sn", "2h", 0.5, 0.5, 0.3196], ["As", "1a", 0, 0, 0]], "relaxed_in": "r²SCAN", "starting_structure": "a calculated one, made by putting other elements into a structure from the Materials Project or the Crystallography Open Database and relaxing it with the learned potential PET-OMat"}, "values": {"filled_shells": {"Pd 4d": {"electrons_per_atom": 9.3, "centre_eV": -3.27, "lower_mark_eV": -5.3, "upper_mark_eV": -1.5}, "Sn 5s": {"electrons_per_atom": 1.4, "centre_eV": -7.99, "lower_mark_eV": -9.8, "upper_mark_eV": -1.4}, "Sn 5p": {"electrons_per_atom": 2.5, "centre_eV": -4.46, "lower_mark_eV": -6.2, "upper_mark_eV": -1.3}, "As 4s": {"electrons_per_atom": 1.5, "centre_eV": -12.7, "lower_mark_eV": -13.2, "upper_mark_eV": -6.5}, "As 4p": {"electrons_per_atom": 3.5, "centre_eV": -5.06, "lower_mark_eV": -6.7, "upper_mark_eV": -1.2}}, "states_at_the_fermi_level_per_eV_per_atom": 0.41, "mean_states_per_eV_per_atom_in_ranges_from_the_fermi_level": {"−1.5 to 0 eV": 0.52, "−0.3 to 0 eV": 0.22, "0 to 0.3 eV": 0.51, "0 to 1.5 eV": 0.4}, "shares_at_the_fermi_level_percent": {"Pd 4d": 56, "Sn 5p": 20, "As 4p": 10, "As 4s": 3, "Sn 5s": 2, "the rest": 10}, "states_at_the_fermi_level_per_eV_per_atom_of_its_element": {"Pd 4d": 0.31, "Sn 5s": 0.035, "Sn 5p": 0.45, "As 4s": 0.14, "As 4p": 0.44}}, "ground_state": {"method": "r²SCAN", "program": "our DFT code", "energy_above_hull_meV_per_atom": 0, "magnetic_order": "none"}, "notes_on_the_results": {"notes": ["Within 1.5 eV of the Fermi level the density of states, per eV and atom and averaged over about 0.1 eV, is highest (1.16) at −1.10 eV. Within 1.5 eV of the Fermi level it is lowest (0.11) at −0.40 eV."]}, "run_times": {"this_property": ["Our DFT code, r²SCAN single point with density of states (11 atoms, 324 k-points, 1,536-point k-mesh for the density of states): 23 s on 16 vCPUs (AMD EPYC)."]}}